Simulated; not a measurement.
{"formula": "Rb2Te5", "space_group": "C2/m", "property": "Seebeck coefficient against doping and temperature", "of": {"carriers": "holes"}, "method": {"name": "Boltzmann equation at a constant relaxation time, on r²SCAN's bands with spin–orbit coupling and without rVV10", "program": "The DFT code and BoltzTraP2 26.3.1", "known_error": "In our tests on 18 doped crystals with gaps under 1 eV in r²SCAN, it missed 76 measured coefficients by 24 μV/K in the median, and nine in ten by under 100."}, "notes": ["BoltzTraP2 interpolated the bands from 726 k-points that symmetry leaves distinct, and misses further points near the edges by about 1 meV.", "Each mass is that of one parabolic band with as many holes and the same conductivity or Seebeck coefficient. Those are of the holes alone, and count the undoped crystal's own among them.", "The values without an axis are for grains of all orientations side by side. In so low a symmetry the axes are the conductivity's principal ones, which are found anew at each doping and temperature.", "While one sign of carrier conducts, the coefficient depends on how the relaxation time changes with energy, and not on its length. The second set of values has scattering in proportion to the density of states, which in doped crystals missed measurements by more, nearly always falling short, and sometimes had the wrong sign.", "Doping only moves the Fermi level in the static crystal's bands, which is crude at 10²¹ per cm³. Phonon drag and polarons are left out, and whether the crystal can be so doped or so heated isn't calculated."], "caution": "Some of these results are doubtful; see the notes after them.", "structure": {"cell": {"a": 11.613, "b": 9.101, "c": 5.776, "beta": 116.96}, "sites": [["Rb", "4i", 0.3169, 0, 0.6438], ["Te", "2a", 0, 0, 0], ["Te", "8j", 0.093, 0.2415, 0.7596]], "relaxed_in": "r²SCAN+rVV10", "starting_structure": "a calculated one from the Materials Project"}, "values": {"net_doping_per_cm3": [1e+18, 1e+19, 1e+20, 1e+21], "seebeck_coefficient_microvolt_per_K": {"300 K": [385, 197, 67, 56], "600 K": [109, 297, 158, 91], "900 K": [-171, 68, 226, 115]}, "seebeck_coefficient_with_scattering_by_density_of_states_microvolt_per_K": {"300 K": [329, 148, 26, -2], "600 K": [312, 226, 60, -24], "900 K": [93, 185, 107, -11]}, "seebeck_coefficient_by_axis_microvolt_per_K": {"best conducting": {"300 K": [384, 196, 62, 69], "600 K": [-259, 291, 132, 112], "900 K": [-370, -168, 196, 137]}, "second": {"300 K": [386, 198, 77, 35], "600 K": [446, 310, 192, 62], "900 K": [365, 338, 261, 83]}, "third": {"300 K": [386, 199, 71, 60], "600 K": [332, 296, 176, 94], "900 K": [241, 277, 238, 119]}}, "conductivity_over_relaxation_time_1e18_per_ohm_m_s": {"300 K": [0.074, 0.72, 6.2, 38], "600 K": [0.12, 0.64, 5.5, 34], "900 K": [0.96, 0.97, 4.5, 30]}, "conductivity_over_relaxation_time_by_axis_1e18_per_ohm_m_s": {"best conducting": {"300 K": [0.13, 1.3, 11, 55], "600 K": [0.17, 1.1, 8.8, 50], "900 K": [2.1, 1.5, 6.5, 44]}, "second": {"300 K": [0.06, 0.59, 5.3, 39], "600 K": [0.15, 0.56, 5.3, 35], "900 K": [0.56, 1.0, 5.0, 31]}, "third": {"300 K": [0.03, 0.29, 2.6, 19], "600 K": [0.053, 0.28, 2.5, 17], "900 K": [0.26, 0.4, 2.2, 15]}}, "undoped_seebeck_coefficient_microvolt_per_K": {"300 K": -306, "600 K": -225, "900 K": -198}, "undoped_seebeck_coefficient_with_scattering_by_density_of_states_microvolt_per_K": {"300 K": 304, "600 K": 188, "900 K": 75}, "undoped_seebeck_coefficient_by_axis_microvolt_per_K": {"best conducting": {"300 K": -806, "600 K": -515, "900 K": -384}, "second": {"300 K": 746, "600 K": 465, "900 K": 366}, "third": {"300 K": 408, "600 K": 266, "900 K": 227}}, "undoped_conductivity_over_relaxation_time_1e18_per_ohm_m_s": {"300 K": 0.00052, "600 K": 0.12, "900 K": 0.98}, "undoped_conductivity_over_relaxation_time_by_axis_1e18_per_ohm_m_s": {"best conducting": {"300 K": 0.001, "600 K": 0.24, "900 K": 2.2}, "second": {"300 K": 0.00038, "600 K": 0.079, "900 K": 0.52}, "third": {"300 K": 0.00016, "600 K": 0.034, "900 K": 0.25}}, "undoped_carriers_of_each_sign_per_cm3": {"300 K": 2600000000000000.0, "600 K": 6.7e+17, "900 K": 6.5e+18}, "fermi_level_below_the_valence_band_top_eV": {"300 K": [-0.05, 0.02, 0.16, 0.36], "600 K": [-0.15, -0.04, 0.12, 0.34], "900 K": [-0.17, -0.11, 0.06, 0.31]}, "conductivity_mass_in_electron_masses": {"300 K": [0.38, 0.39, 0.45, 0.74], "600 K": [0.44, 0.44, 0.51, 0.82], "900 K": [0.56, 0.57, 0.63, 0.94]}, "seebeck_mass_in_electron_masses": {"300 K": [0.43, 0.43, 0.5, 1.9], "600 K": [0.52, 0.53, 0.71, 1.6], "900 K": [0.77, 0.78, 0.92, 1.4]}, "highest_power_factor_over_relaxation_time_1e10_W_per_m_K2_s": {"300 K": 13, "600 K": 30, "900 K": 42}, "doping_at_that_power_factor_per_cm3": {"300 K": 7e+20, "600 K": 7e+20, "900 K": 7e+20}, "seebeck_coefficient_at_that_power_factor_microvolt_per_K": {"300 K": 67, "600 K": 104, "900 K": 134}, "with_a_coefficient_of_at_least_100_microvolt_per_K": {"highest_power_factor_over_relaxation_time_1e10_W_per_m_K2_s": {"300 K": 3.1}, "doping_at_that_power_factor_per_cm3": {"300 K": 3e+19}, "seebeck_coefficient_at_that_power_factor_microvolt_per_K": {"300 K": 130}}, "gap_of_these_bands_eV": 0.44}, "ground_state": {"method": "r²SCAN+rVV10", "program": "dft", "energy_above_hull_meV_per_atom": 0, "magnetic_order": "none"}, "notes_on_the_results": {"notes": ["The undoped crystal's own electrons and holes change the coefficient by 10 μV/K or more up to 10¹⁸ per cm³ at 600 K and up to 10¹⁹ at 900 K, and the second set's often at heavier doping and lower temperature too. Those values, of which some even have their sign reversed, hang on the gap, and on giving electrons and holes the same relaxation time. r²SCAN usually makes a gap too narrow. HSE06 gives these bands a gap of 0.76 eV.", "The bands have a gap of 0.44 eV, against a gap of 0.50 eV without spin–orbit coupling.", "Within 0.3 eV of their top, the valence bands have maxima at Γ (one valley), at the zone-boundary point k = (0, 0, 0.5) (one valley, 0.27 eV lower) and at a point near k = (0.63, 0.5, −0.33) (4 valleys, 0.27 eV lower). Here k is in the reciprocal axes of the conventional cell. Valleys with a barrier of under 15 meV between them count as one.", "The undoped values hang on the gap, and the coefficient above all on the assumption that electrons and holes have the same relaxation time. At 300, 600 and 900 K the two sets disagree even in its sign, so the bands alone don't settle it. At 300 K they hold only for a perfect crystal, since a real one's defects can outnumber so few carriers.", "The highest power factor is sought among the dopings of 10¹⁷ to 10²¹ per cm³ that give the coefficient the carriers' own sign, and leave the Fermi level within 0.5 eV of the gap. At 300 K its coefficient is under 100 μV/K in size, so the carriers' own conduction of heat would leave a poor thermoelectric.", "The remaining notes are on the crystal's structure and ground state.", "In r²SCAN+rVV10, a gap as narrow as this crystal's is often half the real one, or less."]}, "run_times": {"this_property": ["r²SCAN single point, 2 runs (7 atoms): 6 s (36 k-points) and 9 s (147 k-points) on 4 vCPUs.", "r²SCAN single point with band energies, 3 runs (7 atoms, 105 k-points): from 12 s (bands at 44 k-points) to 35 s (bands at 173 k-points) on 4 vCPUs (Intel Xeon 6975P-C), summing to 62 s.", "r²SCAN+SOC single point with band energies, 4 runs (7 atoms, 75 k-points): from 15 s (bands at 44 k-points) to 57 s (bands at 261 k-points) on 16 vCPUs (AMD EPYC), summing to 2.6 min.", "BoltzTraP2, band interpolation and Boltzmann transport (7 atoms, 6 bands, 726 irreducible k-points): 27 s on 4 vCPUs (AMD EPYC).", "BoltzTraP2, band interpolation and search for valleys (7 atoms, 6 bands, 726 irreducible k-points): 22 s on 4 vCPUs (AMD EPYC).", "Together these used 49 vCPU-minutes."]}}